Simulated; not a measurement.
{"formula": "In2Ga4Sn3", "space_group": "C2/m", "property": "Mössbauer parameters", "of": {"nucleus": "119Sn"}, "method": {"name": "r²SCAN", "program": "dft", "known_error": "In our tests its isomer shifts missed 27 measured ones by 0.12 mm/s on average, and its splittings were typically a quarter off, and too large for tin(II)."}, "notes": ["The parameters are for atoms at rest. Velocities are for the γ ray of 23.87 keV. The splitting has the sign of eQVzz, for the excited level's tabulated quadrupole moment Q of −132 mb (Stone, IAEA, INDC(NDS)-0833, 2021). A site's number counts its element's sites in the structure's order.", "The isomer shift is against CaSnO₃ or SnO₂, from the density at the nucleus by a straight line that is fitted to the measured shifts of 27 sites. How well it ranks similar crystals hasn't been tested.", "Spin–orbit coupling is left out, which can move the gradients at and beside In and Sn. In our tests it moved some heavy elements' by next to nothing, and Bi's in Bi₂Se₃ by over half.", "The remaining notes are on the crystal's structure and ground state.", "r²SCAN puts grey tin, the reference for Sn, about 0.1 eV per atom too far below white tin, the metal (against the real difference in Mehl et al., arXiv:2010.07168). So a metal's formation energy can be about 0.1 eV too high for each Sn atom, as our fit to measured intermetallics also finds, with a wide scatter. That changes its energy above the hull only where elemental Sn is a competing phase."], "caution": "The crystal's structure or ground state is in some doubt; see the notes after the results.", "structure": {"cell": {"a": 12.852, "b": 3.912, "c": 8.668, "beta": 78.39}, "sites": [["In", "4i", 0.3067, 0, 0.125], ["Ga", "4i", -0.0046, 0, 0.6579], ["Ga", "4i", 0.3688, 0, 0.7876], ["Sn", "2a", 0, 0, 0], ["Sn", "4i", 0.3446, 0, 0.4645]], "relaxed_in": "r²SCAN", "starting_structure": "a calculated one from the Alexandria database"}, "values": {"sites": {"Sn1": {"isomer_shift_mm_per_s": 2.72, "quadrupole_splitting_mm_per_s": 1.17, "Vzz_1e21_V_per_m2": -13.9, "asymmetry": 0.27, "Vzz_axis": "at 56° to its shortest bond (to Ga)"}, "Sn2": {"isomer_shift_mm_per_s": 2.54, "quadrupole_splitting_mm_per_s": 0.57, "Vzz_1e21_V_per_m2": -6.82, "asymmetry": 0.16, "Vzz_axis": "at 47° to its shortest bond (to Ga)"}}, "mean_isomer_shift_mm_per_s": 2.6}, "ground_state": {"method": "r²SCAN", "program": "dft", "energy_above_hull_meV_per_atom": 123, "magnetic_order": "none"}, "notes_on_the_results": {"notes": ["At Sn2, a coarser mesh of k-points changes the quadrupole splitting by 0.04 mm/s.", "By Löwdin's projections, Sn1's valence shell holds 1.51 s and 2.24 p electrons, of which the p orbital along the axis of Vzz holds 0.87 electrons, and the two across it 0.68 each on average; Sn2's valence shell holds 1.46 s and 2.33 p electrons, of which the p orbital along the axis of Vzz holds 0.82 electrons, and the two across it 0.75 each on average. These counts move charge from anions to cations, so they compare only between sites with like neighbours, and to about 0.03 electron. In our tests an imbalance of under 0.2 electron followed the gradient poorly. In a few test crystals an s electron was worth about +3.6 mm/s of shift, and a p electron −0.4.", "The remaining notes are on the crystal's structure and ground state.", "The crystal's relaxation moved far from the starting structure."]}, "run_times": {"this_property": ["r²SCAN single point with electric field gradients, 2 runs (9 atoms): 19 s (960 k-points) and 38 s (1,920 k-points) on 16 vCPUs (AMD EPYC).", "r²SCAN single point (9 atoms, 432 k-points): 16 s on 16 vCPUs (AMD EPYC).", "Together these used 19 vCPU-minutes."]}}